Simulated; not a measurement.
{"formula": "Ba2SrSnSe4", "space_group": "P2/m", "property": "band gap", "method": {"name": "HSE06, without phonons or spin–orbit coupling, but for the values that name the coupling", "program": "dft", "known_error": "In our tests on 150 semiconductors to which it gave 1 to 4 eV, HSE06 missed the measured gap by 0.3 eV on average, and was up to about 1 eV too narrow in ionic ones."}, "notes": ["The change that spin–orbit coupling makes to the gap is from HSE06 made self-consistent with it.", "Coordinates of k are in the reciprocal axes of the conventional cell."], "values": {"band_gap_eV": 2.35, "gap_type": "indirect", "valence_top_at": "zone-boundary point k = (0, 0, 0.5)", "conduction_bottom_at": "zone-boundary point k = (0.5, 0.5, −0.5)", "least_direct_gap_eV": 2.45, "least_direct_gap_at": "zone-boundary point k = (0.5, 0, 0)", "band_gap_with_spin_orbit_eV": 2.33, "least_direct_gap_with_spin_orbit_eV": 2.4}, "structure": {"cell": {"a": 7.795, "b": 4.507, "c": 7.82, "beta": 109.43}, "sites": [["Ba", "1a", 0, 0, 0], ["Ba", "1f", 0, 0.5, 0.5], ["Sr", "1e", 0.5, 0.5, 0], ["Sn", "1g", 0.5, 0, 0.5], ["Se", "2m", 0.266, 0, 0.7531], ["Se", "2n", 0.2672, 0.5, 0.2577]], "relaxed_in": "r²SCAN+rVV10", "starting_structure": "a calculated one from the Alexandria database"}, "ground_state": {"method": "r²SCAN+rVV10", "program": "dft", "energy_above_hull_meV_per_atom": 61, "band_gap_eV": 1.94, "band_gap_with_spin_orbit_eV": 1.93, "magnetic_order": "none"}, "run_times": {"this_property": ["HSE06 single point with band energies, 2 runs (8 atoms): 13 s (18 k-points, bands at 3 k-points) and 17 s (45 k-points, bands at 9 k-points) on 16 vCPUs (AMD EPYC).", "HSE06+SOC single point with band energies (8 atoms, 18 k-points, bands at 3 k-points): 76 s on 16 vCPUs (AMD EPYC).", "Together these used 28 vCPU-minutes."]}}